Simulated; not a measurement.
{"material": "amorphous Ti₂₇La₂₆Nb₁₉Te₂₈ oxide", "family": "optical oxide films and glasses", "design": {"base": "Ti", "second": "La", "second_percent": 26, "third": "Te", "third_percent": 28, "fourth": "Nb", "fourth_percent": 19}, "nominal_atomic_percent": {"La": 8.77, "Nb": 6.41, "O": 66.27, "Te": 9.44, "Ti": 9.11}, "method": "One cell of this glass, which learned potentials quenched from the melt and DFT then relaxed. One cell's values scatter about the glass's. Springs kept the hot anions from pairing. So fast a quench leaves more disorder than a real glass has, and the composition may really crystallise or unmix. VASP then calculated the cells in r²SCAN+rVV10 at one k-point, without spin. A cell counts as relaxed if no force is over 0.15 eV/Å. A learned potential proposes how the ions follow a strain or a field, and directions in which it slides are pinned. That can leave one cell's modulus a fifth too high. The moduli are Voigt's averages, an upper bound. Neighbours are counted within 1.32 times the cation's usual distance to its three nearest anions, and their means are over the cations. The mean bond length averages each kind of bond's median. The formation energy is from the elements' crystals and molecules, whose runs had their own cutoff and k-meshes, with no correction. The electrons' responses are plain r²SCAN's. The spectrum is of independent electrons on a finer mesh, with the empty bands raised by HSE06's shift. Tauc's line is fitted where α is 30,000 to 200,000 per cm, and no gap is given where it ends well below the cells' lowest transitions. The index is at 633 nm, from ε∞ in a finite field, with that spectrum's dispersion.", "check_against_measurements": {"summary": "Against measurements on dense films and bulk glasses of oxides and oxynitrides, this method's mean error, and its root-mean-square error in a change, were: density 1% low and 5% (45 cases); Young's modulus 18% low and 21% (29 cases); index 1% high and 3% (34 cases); dielectric constant κ 3% low and 37% (76 cases); Tauc gap 13% low and 23% (31 cases, and 1 with no value). Over amorphous materials of all sorts, they were 1% high and 2% for 50 bond lengths, and 1% high and 13% for 53 coordination numbers. No formation energy or thermal conductivity was compared.", "properties": {"density": {"bar": "met", "least_change_taken_as_resolved": "12%"}, "Young's modulus": {"bar": "missed, with an error in a change of 21% (23% among films), against a bar of 11% and 64% for predicting no change", "least_change_taken_as_resolved": "26%"}, "refractive index": {"bar": "missed, with an error in a change of 4.1% among films, against a bar of 3.5% and 19% for predicting no change", "least_change_taken_as_resolved": "7%"}, "dielectric constant κ": {"bar": "missed, with an error in a change of 37% (45% among films), against a bar of 15% and 90% for predicting no change", "least_change_taken_as_resolved": "57%"}, "Tauc gap": {"bar": "missed, with an error in a change of 23%, against a bar of 9% and 39% for predicting no change", "least_change_taken_as_resolved": "26%"}, "mean bond length": {"bar": "missed, with an error in a change of 2.7% among films, against a bar of 2% and 22% for predicting no change", "least_change_taken_as_resolved": "4%"}, "mean coordination number": {"bar": "missed, with an error in a change of 13% (15% among films), against a bar of 10% and 69% for predicting no change", "least_change_taken_as_resolved": "17%"}}}, "atoms_in_the_cell": {"La": 10, "Nb": 6, "O": 66, "Te": 9, "Ti": 9}, "density_g_per_cm3": 5.396, "youngs_modulus_gpa": 61.531, "mean_coordination": 5.824, "mean_bond_length_angstrom": 2.187, "formation_energy_ev_per_atom": -2.819, "bulk_modulus_gpa": 49.763, "shear_modulus_gpa": 23.777, "failures": [], "structure_from_the_learned_potential": {"cubic_cell_side_angstrom": 11.209, "positions_angstrom": {"La": [[1.712, 9.276, 1.029], [2.052, 1.084, 8.852], [10.137, 4.711, 2.222], [2.33, 9.996, 5.752], [6.114, 0.368, 8.64], [2.948, 3.982, 2.184], [3.405, 4.168, 6.813], [9.824, 11.197, 3.164], [9.534, 7.579, 6.619], [8.942, 2.462, 10.149]], "Nb": [[4.397, 1.037, 0.835], [0.614, 1.719, 1.014], [10.479, 4.018, 6.713], [1.423, 7.128, 4.183], [3.574, 9.224, 9.116], [3.665, 1.627, 4.539]], "O": [[9.967, 2.9, 5.157], [5.207, 4.699, 8.849], [7.0, 9.503, 7.612], [0.117, 8.087, 8.31], [7.635, 4.667, 3.471], [0.138, 0.549, 5.015], [0.677, 10.88, 7.49], [8.587, 0.157, 9.468], [7.748, 3.934, 0.845], [3.927, 3.485, 4.612], [3.158, 7.9, 10.778], [7.705, 9.437, 0.261], [2.193, 6.02, 5.832], [1.014, 3.365, 6.215], [2.269, 5.862, 8.615], [4.882, 3.169, 0.416], [11.145, 6.545, 3.37], [2.032, 1.8, 3.537], [9.064, 7.148, 9.405], [10.632, 9.375, 10.851], [4.128, 10.837, 4.347], [0.69, 8.02, 5.75], [5.655, 1.315, 5.202], [0.738, 3.769, 0.975], [2.224, 10.172, 9.984], [2.469, 1.789, 0.746], [4.91, 7.528, 8.982], [5.179, 9.844, 10.055], [0.944, 4.203, 3.654], [4.927, 2.512, 7.808], [9.726, 4.802, 10.818], [5.547, 7.915, 0.711], [8.39, 7.092, 4.261], [3.576, 8.12, 4.905], [7.603, 1.941, 7.09], [8.911, 6.633, 1.338], [10.203, 2.985, 8.162], [6.477, 4.148, 6.138], [8.97, 5.17, 5.965], [6.304, 9.082, 5.01], [2.889, 5.148, 0.013], [1.586, 8.789, 3.335], [10.672, 2.23, 2.646], [6.14, 0.521, 0.373], [5.489, 6.189, 4.817], [4.153, 1.257, 10.004], [6.644, 2.533, 9.56], [3.915, 10.464, 1.152], [7.206, 6.925, 6.689], [11.09, 5.747, 7.292], [0.636, 6.687, 10.824], [9.696, 9.821, 5.911], [7.816, 0.409, 4.49], [9.296, 0.696, 0.83], [2.846, 1.349, 6.167], [9.504, 9.038, 2.574], [2.744, 3.35, 9.179], [3.904, 10.596, 7.831], [0.136, 1.576, 10.439], [6.261, 10.141, 2.535], [0.617, 11.161, 1.733], [7.998, 4.638, 8.805], [2.677, 8.354, 7.604], [2.998, 6.296, 3.105], [5.288, 5.258, 2.054], [4.503, 1.747, 2.581]], "Te": [[6.407, 3.758, 2.152], [4.616, 7.288, 3.575], [4.648, 6.706, 10.688], [7.36, 2.206, 5.241], [10.315, 0.218, 6.613], [8.076, 7.858, 2.519], [5.891, 8.281, 6.77], [8.157, 5.74, 10.395], [1.39, 4.921, 10.115]], "Ti": [[0.53, 2.657, 4.374], [7.37, 5.554, 5.128], [4.549, 3.121, 9.788], [10.73, 7.802, 9.925], [5.927, 9.776, 0.61], [9.094, 10.501, 10.941], [1.492, 6.937, 7.272], [6.0, 10.69, 4.186], [6.514, 3.667, 8.007]]}}, "structure_relaxed_by_dft": {"cubic_cell_side_angstrom": 11.213, "positions_angstrom": {"La": [[1.69, 9.26, 1.038], [1.999, 1.096, 8.927], [10.156, 4.758, 2.192], [2.347, 9.997, 5.785], [6.123, 0.367, 8.618], [2.95, 3.998, 2.207], [3.377, 4.149, 6.816], [9.773, 0.014, 3.133], [9.545, 7.572, 6.652], [8.931, 2.463, 10.163]], "Nb": [[4.388, 1.033, 0.824], [0.616, 1.734, 1.044], [10.466, 4.002, 6.745], [1.46, 7.151, 4.178], [3.576, 9.234, 9.126], [3.655, 1.628, 4.518]], "O": [[9.948, 2.865, 5.19], [5.211, 4.703, 8.829], [6.968, 9.497, 7.617], [0.113, 8.072, 8.331], [7.637, 4.651, 3.448], [0.109, 0.53, 4.996], [0.672, 10.927, 7.488], [8.582, 0.159, 9.459], [7.76, 3.951, 0.81], [3.928, 3.483, 4.619], [3.163, 7.902, 10.805], [7.704, 9.442, 0.268], [2.197, 6.016, 5.848], [0.996, 3.365, 6.209], [2.267, 5.869, 8.635], [4.898, 3.159, 0.401], [0.052, 6.599, 3.212], [2.004, 1.821, 3.518], [9.048, 7.157, 9.414], [10.633, 9.379, 10.862], [4.134, 10.84, 4.357], [0.681, 7.996, 5.75], [5.657, 1.328, 5.172], [0.758, 3.776, 0.978], [2.222, 10.172, 10.009], [2.46, 1.761, 0.708], [4.892, 7.545, 9.008], [5.192, 9.858, 10.061], [0.921, 4.215, 3.674], [4.945, 2.52, 7.795], [9.738, 4.833, 10.808], [5.528, 7.937, 0.737], [8.484, 7.055, 4.243], [3.6, 8.078, 4.952], [7.589, 1.959, 7.069], [8.909, 6.666, 1.332], [10.239, 2.942, 8.191], [6.486, 4.165, 6.119], [8.987, 5.15, 5.969], [6.29, 9.067, 5.015], [2.892, 5.169, 0.034], [1.688, 8.824, 3.368], [10.65, 2.245, 2.644], [6.143, 0.528, 0.391], [5.556, 6.223, 4.74], [4.165, 1.258, 9.992], [6.638, 2.533, 9.554], [3.917, 10.463, 1.158], [7.219, 6.923, 6.671], [11.105, 5.725, 7.313], [0.645, 6.697, 10.838], [9.715, 9.801, 5.983], [7.835, 0.395, 4.568], [9.253, 0.69, 0.821], [2.838, 1.354, 6.149], [9.525, 9.046, 2.589], [2.748, 3.353, 9.188], [3.902, 10.589, 7.832], [0.112, 1.588, 10.476], [6.288, 10.187, 2.553], [0.595, 11.168, 1.733], [8.001, 4.636, 8.818], [2.665, 8.355, 7.619], [3.04, 6.297, 3.124], [5.288, 5.217, 2.036], [4.467, 1.778, 2.566]], "Te": [[6.424, 3.742, 2.116], [4.622, 7.334, 3.571], [4.656, 6.726, 10.72], [7.365, 2.208, 5.223], [10.309, 0.225, 6.607], [8.105, 7.866, 2.547], [5.896, 8.261, 6.769], [8.152, 5.742, 10.402], [1.41, 4.929, 10.134]], "Ti": [[0.506, 2.661, 4.389], [7.391, 5.55, 5.109], [4.582, 3.117, 9.78], [10.719, 7.795, 9.946], [5.924, 9.792, 0.606], [9.085, 10.499, 10.93], [1.486, 6.929, 7.281], [6.008, 10.696, 4.208], [6.517, 3.677, 7.983]]}}, "run_times": ["melt and quench on the learned potential PET-MAD-S 1.6 (with VASP's single points, to correct its pressure), 6 runs (98 to 101 atoms): 4,878 to 8,306 s each on 4 vCPUs (AMD EPYC, Intel Xeon).", "r²SCAN+rVV10 relaxation in VASP, 6 runs (98 to 101 atoms): 950 to 1,825 s each on 16 vCPUs (AMD EPYC, Intel Xeon).", "r²SCAN response to a field in VASP, 4 runs (98 to 101 atoms): 3,172 to 4,492 s each on 16 vCPUs (AMD EPYC, Intel Xeon).", "r²SCAN response to a field in VASP (again, by damped steps, as the Born charges had missed their sum rule) (101 atoms): 5,274 s on 16 vCPUs (AMD EPYC).", "r²SCAN+rVV10 force constants in VASP, 4 runs (98 to 101 atoms): 859 to 2,793 s each on 16 vCPUs (AMD EPYC, Intel Xeon).", "r²SCAN+rVV10 elastic constants in VASP, 6 runs (98 to 101 atoms): 1,124 to 3,204 s each on 16 vCPUs (AMD EPYC, Intel Xeon).", "HSE06 levels in VASP, 4 runs (98 to 101 atoms): 489 to 554 s each on 16 vCPUs (AMD EPYC).", "r²SCAN optical spectrum in VASP, 4 runs (98 to 101 atoms): 1,246 to 1,586 s each on 16 vCPUs (AMD EPYC)."]}